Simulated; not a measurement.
{"formula": "Au5Ge2Sb2", "space_group": "C2/m", "property": "plasma frequency and Fermi velocity", "method": {"name": "r²SCAN", "program": "The DFT code and BoltzTraP2 26.3.1", "known_error": "In our tests on 28 metals, its plasma frequencies missed the measured ones by 13% in the median and were mostly too high, most of all in the magnets Fe and FeSn, at 1.7 and 2.6 times the measured."}, "notes": ["BoltzTraP2 interpolated the bands from 2093 irreducible k-points. The sums over the Fermi surface are at 300 K, without spin–orbit coupling. The plasma frequency is Drude's, unscreened. All electrons are taken to have one mean free path λ, which isn't calculated. Correlations that make electrons heavier are left out."], "structure": {"cell": {"a": 12.621, "b": 4.194, "c": 8.942, "beta": 120.76}, "sites": [["Au", "2a", 0, 0, 0], ["Au", "4i", 0.0849, 0, 0.7638], ["Au", "4i", 0.3799, 0, 0.6506], ["Ge", "4i", 0.1365, 0, 0.5246], ["Sb", "4i", 0.3429, 0, 0.9393]], "relaxed_in": "r²SCAN", "starting_structure": "a calculated one from the Alexandria database"}, "values": {"plasma_frequency_eV": 4.78, "rms_fermi_velocity_1e5_m_per_s": 6.8, "resistivity_times_mean_free_path_1e-16_ohm_m2": 15.6, "lowest_plasma_frequency_eV": 3.56, "highest_plasma_frequency_eV": 5.3, "resistivity_times_mean_free_path_along_best_axis_1e-16_ohm_m2": 12.9, "resistivity_times_mean_free_path_along_worst_axis_1e-16_ohm_m2": 26.8}, "ground_state": {"method": "r²SCAN", "program": "dft", "energy_above_hull_meV_per_atom": 129, "magnetic_order": "none"}, "notes_on_the_results": {"notes": ["The plasma frequency is 5.30 eV along b, 5.28 at 12° from the normal to the bc plane and 3.56 at 12° from c, with a root mean square of 4.78. On their own k-mesh, these sums have 0.43 states per eV and atom at the Fermi level.", "The resistivity times λ is 12.9 × 10⁻¹⁶ Ω m² at 14° from the normal to the bc plane, 13.0 along b and 26.8 at 14° from c, with a harmonic mean of 15.6."]}, "run_times": {"this_property": ["r²SCAN single point with band energies, 8 runs (9 atoms, 240 k-points): from 14 s (bands at 320 k-points) to 96 s (bands at 770 k-points) on 16 vCPUs, summing to 5.2 min.", "BoltzTraP2, band interpolation and Boltzmann transport, 4 runs (9 atoms, 6 bands): from 6 s (119 irreducible k-points) to 24 s (2,093 irreducible k-points) on 4 vCPUs (AMD EPYC), summing to 48 s.", "Together these used 86 vCPU-minutes."]}}